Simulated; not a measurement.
{"material": "Cu(001) on BaSO₄(001) (baryte structure)", "family": "metal films on oxides and halides", "design": {"metal": "Cu(001)", "substrate": "BaSO4(001)"}, "interface": "Cu(001) on BaSO₄(001) (baryte structure)", "metal_structure": "fcc", "model": "A clean film on a clean face, at 0 K. It is strained to a common cell with at least six of its atoms to a layer, and never to a smaller one or a multiple of that, even where the two lattices match, so it usually meets the face at many different sites. The work of adhesion is the work to part them, or twice the metal's surface energy if that is less. The contact angle follows from it by the Young–Dupré equation.", "method": "r²SCAN+rVV10 with PAW at 450 eV, in the DFT code. The learned potential PET-MAD searched for the face's reconstruction and the film's placing, and DFT relaxed the lowest that it found, with the ceramic's lower half held and the film's outer layers rigid. There is no dipole correction. Each material's crystal and surface energy, and an insulator's band edges, were calculated once beforehand, and aren't among this design's timed runs.", "check_against_measurements": {"summary": "The work of adhesion was compared with published wetting, mostly read at second hand (Harding 1970, Ogino 1973, Li 1992, Gladkikh 2015, and others). Nearly all is of liquid drops, whose works were divided by 0.78, the median ratio of the liquids' measured tensions to the calculated surface energies. On 46 pairs, changes were 0.73 J/m² off, against 0.84 for predicting none, but changes of substrate alone were no better than predicting none, and Fe, Co and Ni on silica came out about 1 J/m² too low. So the least change is supported only for a change of metal. A single contact angle, fitted to all pairs, does better, at 0.60. Pairs that reacted in the laboratory were left out, though some are allowed here, such as Ti on MgO. The angle was not scored, and the height and the barrier are unchecked. Three pairs that were found later, on Y₂O₃ and BaTiO₃, were missed by 0.4 to 0.6 J/m², and leave those figures nearly as they are. Only 16 of the listed crystals were compared, so the rest are unchecked, as are films of Sb, Bi and compounds.", "properties": {"work of adhesion": {"bar": "missed, with an error in a change of 0.73 J/m² where at most 0.45 was allowed, and 73% of signs right where 80% were needed", "least_change_taken_as_resolved": "0.8 J/m²"}}, "failed": {"a work of adhesion's change between two substrates": "an error in a change of 0.68 J/m², against a bar of 0.45 and 0.60 for predicting no change"}}, "work_of_adhesion_J_per_m2": 0.49, "work_to_part_J_per_m2": 0.49, "work_to_part_before_sides_relax_J_per_m2": 0.54, "work_to_part_by_PET_MAD_J_per_m2": 0.37, "given_back_as_sides_relax_J_per_m2": {"film": 0.02, "ceramic": 0.03}, "contact_angle_degrees": 139, "metal_surface_energy_J_per_m2": 2.02, "ceramic_surface_energy_mean_of_both_faces_J_per_m2": 0.53, "first_layer_above_highest_ceramic_atom_angstrom": 2.13, "first_layer_to_nearest_ceramic_atom": {"Cu–O": {"least_angstrom": 2.32, "mean_angstrom": 3.03, "film_atoms": 15, "film_atoms_near_the_least": 4, "near_means_within_angstrom": 0.35}, "Cu–Ba": {"least_angstrom": 3.14, "mean_angstrom": 3.97, "film_atoms": 15, "film_atoms_near_the_least": 1, "near_means_within_angstrom": 0.35}, "Cu–S": {"least_angstrom": 3.25, "mean_angstrom": 4.05, "film_atoms": 15, "film_atoms_near_the_least": 4, "near_means_within_angstrom": 0.35}}, "in_the_top_angstrom_of_a_cell_of_the_bare_face": "3 O, 1 Ba and 1 S", "area_angstrom2": 95.7, "film_principal_strains": [0.0125, -0.0061], "angle_as_laid_between_film_shortest_in_plane_bond_and_face_shortest_repeat_degrees": 44.5, "k_mesh": [3, 3, 1], "electron_barrier_with_HSE06_edges_eV": 3.82, "ceramic_HSE06_gap_on_its_mesh_eV": 8.26, "barrier_range_over_the_middle_atoms_eV": 0.18, "barrier_definition": "The bulk's HSE06 conduction edge, lined up on the electrostatic potential at the slab's middle atoms, less the slab's r²SCAN+rVV10 Fermi level. The range is the span of those atoms' line-ups. That span is between single sites of a thin, relaxed slab, and isn't the mean's error. In 173 test designs the innermost atoms alone moved the mean by at most about 0.25 eV.", "bulk_HSE06_and_r2SCAN_edges_seconds_on_16_CPUs": 94, "crystals": ["BaSO₄ is indexed in Pnma, with a = 8.848 Å, b = 5.408 Å, c = 7.126 Å, as DFT relaxed it. It started from the Crystallography Open Database's entry 8107510, which PET-MAD relaxed first."], "structure_relaxed_by_PET_MAD": {"cell_angstrom": [[-8.848, 5.408, 0.0], [-8.848, -5.408, 0.0], [0.0, 0.0, 31.99]], "elements": ["O", "O", "O", "O", "Ba", "Ba", "O", "O", "O", "O", "S", "S", "S", "S", "O", "O", "O", "O", "Ba", "Ba", "O", "O", "O", "O", "O", "O", "O", "O", "Ba", "Ba", "O", "O", "O", "O", "S", "S", "S", "S", "O", "O", "O", "O", "Ba", "Ba", "O", "O", "O", "O", "O", "O", "O", "O", "Ba", "Ba", "O", "O", "O", "O", "S", "S", "S", "S", "O", "O", "O", "O", "Ba", "Ba", "O", "O", "O", "O", "O", "O", "O", "O", "Ba", "Ba", "O", "O", "O", "O", "S", "S", "S", "S", "O", "O", "O", "O", "Ba", "Ba", "O", "O", "O", "O", "Cu", "Cu", "Cu", "Cu", "Cu", "Cu", "Cu", "Cu", "Cu", "Cu", "Cu", "Cu", "Cu", "Cu", "Cu", "Cu", "Cu", "Cu", "Cu", "Cu", "Cu", "Cu", "Cu", "Cu", "Cu", "Cu", "Cu", "Cu", "Cu", "Cu", "Cu", "Cu", "Cu", "Cu", "Cu", "Cu", "Cu", "Cu", "Cu", "Cu", "Cu", "Cu", "Cu", "Cu", "Cu", "Cu", "Cu", "Cu", "Cu", "Cu", "Cu", "Cu", "Cu", "Cu", "Cu", "Cu", "Cu", "Cu", "Cu", "Cu"], "positions_angstrom": [[-7.122, 1.111, 5.5], [-7.122, -4.297, 5.5], [-9.556, -4.53, 5.826], [-9.556, 0.878, 5.826], [-14.875, -1.533, 6.414], [-6.027, -1.533, 6.414], [-3.839, 0.068, 6.521], [-12.686, 0.068, 6.521], [-12.533, -2.902, 6.386], [-12.533, 2.506, 6.386], [-8.257, 1.113, 6.445], [-8.257, -4.295, 6.445], [-3.863, 1.338, 7.285], [-12.711, 1.338, 7.285], [-8.02, 0.027, 7.463], [-16.868, 0.027, 7.463], [-8.248, 2.423, 7.187], [-8.248, -2.985, 7.187], [-10.506, -1.332, 7.543], [-10.506, 4.076, 7.543], [-5.173, 1.474, 7.966], [-14.021, 1.474, 7.966], [-2.744, 1.321, 8.265], [-11.592, 1.321, 8.265], [-14.942, -1.347, 9.077], [-6.094, -1.347, 9.077], [-12.517, -1.388, 9.445], [-3.669, -1.388, 9.445], [-7.23, 1.331, 9.808], [-7.23, -4.077, 9.808], [-9.586, -0.136, 10.01], [-0.738, -0.136, 10.01], [-9.555, -2.539, 10.0], [-9.555, 2.868, 10.0], [-13.844, -1.364, 10.074], [-4.996, -1.364, 10.074], [-9.422, -1.339, 10.877], [-9.422, 4.069, 10.877], [-13.977, -0.153, 10.929], [-5.129, -0.153, 10.929], [-5.162, 2.846, 10.94], [-5.162, -2.562, 10.94], [-2.798, 1.37, 11.076], [-11.646, 1.37, 11.076], [-8.092, 4.083, 11.498], [-8.092, -1.325, 11.498], [-10.514, -1.352, 11.875], [-10.514, 4.056, 11.875], [-7.199, 1.361, 12.688], [-7.188, -4.046, 12.722], [-9.618, -4.052, 13.071], [-9.631, 1.355, 13.047], [-14.94, -1.335, 13.366], [-6.092, -1.353, 13.367], [-3.755, 0.155, 13.606], [-12.6, 0.156, 13.654], [-12.601, -2.836, 13.611], [-12.598, 2.572, 13.659], [-8.303, 1.36, 13.668], [-8.294, -4.048, 13.703], [-3.836, 1.362, 14.466], [-12.688, 1.362, 14.517], [-8.158, 0.157, 14.55], [-16.999, 0.158, 14.585], [-8.161, 2.566, 14.546], [-8.156, -2.844, 14.583], [-10.488, -1.351, 14.651], [-10.488, 4.079, 14.652], [-5.098, 1.362, 15.225], [-13.946, 1.361, 15.274], [-2.667, 1.36, 15.388], [-11.509, 1.36, 15.438], [-14.987, -1.29, 16.358], [-6.137, -1.396, 16.358], [-12.56, -1.381, 16.756], [-3.71, -1.301, 16.76], [-7.16, 1.365, 16.91], [-7.22, -4.044, 17.017], [-9.357, -0.168, 17.381], [-0.836, -0.125, 17.289], [-9.691, -2.554, 17.281], [-9.363, 2.895, 17.376], [-13.908, -1.324, 17.379], [-5.06, -1.36, 17.38], [-9.436, -1.41, 18.19], [-9.437, 4.132, 18.192], [-13.996, -0.1, 18.218], [-5.253, -0.142, 18.215], [-5.25, 2.866, 18.214], [-5.147, -2.584, 18.22], [-3.029, 1.359, 18.026], [-11.705, 1.36, 18.078], [-8.178, 4.377, 18.931], [-8.178, -1.667, 18.926], [-10.589, -1.245, 19.133], [-10.593, 3.971, 19.132], [-17.039, -0.443, 21.018], [-20.642, -0.405, 21.188], [-22.404, -2.248, 21.157], [-24.138, -4.045, 21.189], [-22.372, 1.362, 21.22], [-24.129, -0.395, 21.154], [-25.888, -2.242, 21.018], [-18.856, 1.362, 21.202], [-24.128, 3.118, 21.152], [-25.923, 1.361, 21.166], [-27.764, -0.39, 21.092], [-29.49, -2.279, 21.187], [-18.917, -2.294, 21.09], [-29.535, 1.362, 21.286], [-31.252, -0.435, 21.159], [-15.352, -0.458, 22.882], [-18.814, -0.457, 22.88], [-20.62, -2.219, 22.92], [-22.43, -4.044, 22.942], [-20.605, 1.363, 22.929], [-22.4, -0.453, 22.914], [-24.2, -2.223, 22.882], [-25.923, -4.045, 22.861], [-22.4, 3.179, 22.913], [-24.18, 1.363, 22.917], [-25.951, -0.452, 22.859], [-27.662, -2.225, 22.88], [-25.951, 3.178, 22.858], [-27.69, 1.364, 22.889], [-29.467, -0.462, 22.92], [-17.088, -0.438, 24.71], [-20.627, -0.438, 24.71], [-22.396, -2.241, 24.71], [-24.166, -4.043, 24.71], [-22.396, 1.364, 24.71], [-24.166, -0.438, 24.71], [-25.935, -2.241, 24.71], [-18.857, 1.364, 24.71], [-24.166, 3.167, 24.71], [-25.935, 1.364, 24.71], [-27.705, -0.438, 24.71], [-29.474, -2.241, 24.71], [-18.857, -2.241, 24.71], [-29.474, 1.364, 24.71], [-31.244, -0.438, 24.71], [-15.318, -0.438, 26.49], [-18.857, -0.438, 26.49], [-20.626, -2.241, 26.49], [-22.396, -4.043, 26.49], [-20.626, 1.364, 26.49], [-22.396, -0.438, 26.49], [-24.166, -2.241, 26.49], [-25.935, -4.043, 26.49], [-22.396, 3.167, 26.49], [-24.166, 1.364, 26.49], [-25.935, -0.438, 26.49], [-27.705, -2.241, 26.49], [-25.935, 3.167, 26.49], [-27.705, 1.364, 26.49], [-29.474, -0.438, 26.49]]}, "structure_relaxed_by_DFT": {"cell_angstrom": [[-8.848, 5.408, 0.0], [-8.848, -5.408, 0.0], [0.0, 0.0, 31.99]], "elements": ["O", "O", "O", "O", "Ba", "Ba", "O", "O", "O", "O", "S", "S", "S", "S", "O", "O", "O", "O", "Ba", "Ba", "O", "O", "O", "O", "O", "O", "O", "O", "Ba", "Ba", "O", "O", "O", "O", "S", "S", "S", "S", "O", "O", "O", "O", "Ba", "Ba", "O", "O", "O", "O", "O", "O", "O", "O", "Ba", "Ba", "O", "O", "O", "O", "S", "S", "S", "S", "O", "O", "O", "O", "Ba", "Ba", "O", "O", "O", "O", "O", "O", "O", "O", "Ba", "Ba", "O", "O", "O", "O", "S", "S", "S", "S", "O", "O", "O", "O", "Ba", "Ba", "O", "O", "O", "O", "Cu", "Cu", "Cu", "Cu", "Cu", "Cu", "Cu", "Cu", "Cu", "Cu", "Cu", "Cu", "Cu", "Cu", "Cu", "Cu", "Cu", "Cu", "Cu", "Cu", "Cu", "Cu", "Cu", "Cu", "Cu", "Cu", "Cu", "Cu", "Cu", "Cu", "Cu", "Cu", "Cu", "Cu", "Cu", "Cu", "Cu", "Cu", "Cu", "Cu", "Cu", "Cu", "Cu", "Cu", "Cu", "Cu", "Cu", "Cu", "Cu", "Cu", "Cu", "Cu", "Cu", "Cu", "Cu", "Cu", "Cu", "Cu", "Cu", "Cu"], "positions_angstrom": [[-7.122, 1.111, 5.5], [-7.122, -4.297, 5.5], [-9.556, -4.53, 5.826], [-9.556, 0.878, 5.826], [-14.875, -1.533, 6.414], [-6.027, -1.533, 6.414], [-3.839, 0.068, 6.521], [-12.686, 0.068, 6.521], [-12.533, -2.902, 6.386], [-12.533, 2.506, 6.386], [-8.257, 1.113, 6.445], [-8.257, -4.295, 6.445], [-3.863, 1.338, 7.285], [-12.711, 1.338, 7.285], [-8.02, 0.027, 7.463], [-16.868, 0.027, 7.463], [-8.248, 2.423, 7.187], [-8.248, -2.985, 7.187], [-10.506, -1.332, 7.543], [-10.506, 4.076, 7.543], [-5.173, 1.474, 7.966], [-14.021, 1.474, 7.966], [-2.744, 1.321, 8.265], [-11.592, 1.321, 8.265], [-14.942, -1.347, 9.077], [-6.094, -1.347, 9.077], [-12.517, -1.388, 9.445], [-3.669, -1.388, 9.445], [-7.23, 1.331, 9.808], [-7.23, -4.077, 9.808], [-9.586, -0.136, 10.01], [-0.738, -0.136, 10.01], [-9.555, -2.539, 10.0], [-9.555, 2.868, 10.0], [-13.844, -1.364, 10.074], [-4.996, -1.364, 10.074], [-9.422, -1.339, 10.877], [-9.422, 4.069, 10.877], [-13.977, -0.153, 10.929], [-5.129, -0.153, 10.929], [-5.162, 2.846, 10.94], [-5.162, -2.562, 10.94], [-2.798, 1.37, 11.076], [-11.646, 1.37, 11.076], [-8.092, 4.083, 11.498], [-8.092, -1.325, 11.498], [-10.514, -1.352, 11.875], [-10.514, 4.056, 11.875], [-7.18, 1.363, 12.621], [-7.18, -4.045, 12.657], [-9.606, -4.055, 12.998], [-9.608, 1.352, 12.965], [-14.914, -1.331, 13.412], [-6.066, -1.355, 13.411], [-3.725, 0.163, 13.544], [-12.567, 0.166, 13.574], [-12.568, -2.834, 13.548], [-12.561, 2.574, 13.573], [-8.286, 1.36, 13.603], [-8.286, -4.047, 13.643], [-3.846, 1.368, 14.41], [-12.691, 1.37, 14.44], [-8.144, 0.162, 14.481], [-16.992, 0.162, 14.52], [-8.153, 2.565, 14.475], [-8.153, -2.842, 14.513], [-10.486, -1.34, 14.678], [-10.485, 4.08, 14.676], [-5.156, 1.37, 15.077], [-13.994, 1.374, 15.113], [-2.728, 1.364, 15.379], [-11.558, 1.368, 15.402], [-14.99, -1.296, 16.219], [-6.144, -1.376, 16.224], [-12.554, -1.352, 16.544], [-3.708, -1.325, 16.547], [-7.165, 1.366, 16.924], [-7.231, -4.04, 17.044], [-9.41, -0.171, 17.207], [-0.843, -0.104, 17.166], [-9.69, -2.568, 17.163], [-9.405, 2.909, 17.208], [-13.878, -1.316, 17.208], [-5.032, -1.358, 17.212], [-9.445, -1.398, 18.056], [-9.444, 4.134, 18.058], [-13.966, -0.096, 18.044], [-5.181, -0.14, 18.047], [-5.182, 2.876, 18.044], [-5.12, -2.577, 18.05], [-2.964, 1.369, 18.099], [-11.672, 1.37, 18.11], [-8.17, 4.342, 18.766], [-8.169, -1.604, 18.762], [-10.592, -1.253, 18.995], [-10.593, 3.984, 18.994], [-17.064, -0.425, 21.011], [-20.658, -0.403, 21.176], [-22.404, -2.243, 21.135], [-24.14, -4.046, 21.126], [-22.396, 1.362, 21.162], [-24.15, -0.401, 21.116], [-25.912, -2.259, 21.012], [-18.871, 1.363, 21.169], [-24.15, 3.125, 21.117], [-25.946, 1.362, 21.118], [-27.762, -0.392, 21.082], [-29.506, -2.281, 21.177], [-18.913, -2.292, 21.084], [-29.533, 1.362, 21.245], [-31.251, -0.44, 21.136], [-15.353, -0.455, 22.837], [-18.833, -0.46, 22.838], [-20.633, -2.22, 22.878], [-22.438, -4.046, 22.89], [-20.626, 1.362, 22.889], [-22.422, -0.449, 22.871], [-24.201, -2.229, 22.837], [-25.932, -4.046, 22.819], [-22.422, 3.173, 22.872], [-24.193, 1.362, 22.865], [-25.955, -0.456, 22.818], [-27.681, -2.223, 22.839], [-25.955, 3.18, 22.818], [-27.701, 1.362, 22.855], [-29.48, -0.463, 22.878], [-17.1, -0.44, 24.637], [-20.639, -0.44, 24.637], [-22.408, -2.243, 24.637], [-24.178, -4.046, 24.637], [-22.408, 1.362, 24.637], [-24.178, -0.44, 24.637], [-25.948, -2.243, 24.637], [-18.869, 1.362, 24.637], [-24.178, 3.165, 24.637], [-25.948, 1.362, 24.637], [-27.717, -0.44, 24.637], [-29.487, -2.243, 24.637], [-18.869, -2.243, 24.637], [-29.487, 1.362, 24.637], [-31.256, -0.44, 24.637], [-15.33, -0.44, 26.417], [-18.869, -0.44, 26.417], [-20.639, -2.243, 26.417], [-22.408, -4.046, 26.417], [-20.639, 1.362, 26.417], [-22.408, -0.44, 26.417], [-24.178, -2.243, 26.417], [-25.948, -4.046, 26.417], [-22.408, 3.165, 26.417], [-24.178, 1.362, 26.417], [-25.948, -0.44, 26.417], [-27.717, -2.243, 26.417], [-25.948, 3.165, 26.417], [-27.717, 1.362, 26.417], [-29.487, -0.44, 26.417]]}, "run_times": ["search of a film's placings with PET-MAD (156 atoms): 254 s on 16 vCPUs (AMD EPYC).", "r²SCAN+rVV10 relaxation of a slab, 5 runs (60 to 156 atoms): 75 to 798 s each on 16 vCPUs (AMD EPYC, Intel Xeon).", "r²SCAN+rVV10 levels of a slab (156 atoms): 180 s on 16 vCPUs (Intel Xeon)."]}